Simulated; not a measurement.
{"formula": "FeCu3", "space_group": "P4/mmm", "property": "orbital make-up of the electronic states", "method": {"name": "r²SCAN, with Löwdin's projections of the states", "program": "our DFT code", "known_error": "In our tests on 61 crystals, our DFT code and VASP agreed within 0.05 eV on a centre and 1 point on a share nine times in ten, but another choice of orbitals often changes a share by 10 to 60% of itself, and typically moves a centre by 0.1 eV, or by 0.3 for an early metal's d and 0.7 for a metal's p."}, "notes": ["Our DFT code projects the states on free atoms' orbitals, made orthogonal by Löwdin's method, and our own script averages over energy, so counts and shares are approximate.", "A shell's centre is the mean energy of the middle 80% of its filled states, over all its element's atoms, and its marks are the means around their 10% and 90% points. Its count includes its share of the bonds, so a formally empty shell has one too.", "Energies are from the Fermi level, and states are counted down to −12 eV. A shell may have gaps between its marks, so its centre is a mean and needn't be a level. Weight in a distant band can pull a mark far out, and the centre too.", "Densities of states are of both spins, and are converged to about 5%, except beside narrow peaks and in dips. Those at the Fermi level are averaged over about 0.1 eV, so beside a steep edge they take in its tail.", "The rest of the states lies in shells that aren't named, such as most elements' outer s, or in no orbital, as between the atoms. Most metals' empty p shells aren't projected on, so their neighbours' counts and shares take in part of that weight.", "The remaining notes are on the crystal's structure and ground state.", "r²SCAN puts the magnetic metals Cr, Fe and Co too low in energy beside many of their compounds, so one that has been made can seem unstable, most of all where that element is among its competing phases.", "r²SCAN can give a metal moments that are too large, or that the real one lacks, and can choose the wrong order."], "caution": "The crystal's structure or ground state is in some doubt; see the notes after the results.", "values": {"filled_shells": {"Fe 3d": {"electrons_per_atom": 6.7, "centre_eV": -2.87, "lower_mark_eV": -5.0, "upper_mark_eV": -0.7}, "Cu 3d": {"electrons_per_atom": 9.8, "centre_eV": -3.11, "lower_mark_eV": -4.7, "upper_mark_eV": -1.8}}, "states_at_the_fermi_level_per_eV_per_atom": 0.45, "mean_states_per_eV_per_atom_in_ranges_from_the_fermi_level": {"−1.5 to 0 eV": 0.6, "−0.3 to 0 eV": 0.52, "0 to 0.3 eV": 0.43, "0 to 1.5 eV": 0.45}, "shares_at_the_fermi_level_percent": {"Fe 3d": 45, "Cu 3d": 21, "the rest": 34}, "states_at_the_fermi_level_per_eV_per_atom_of_its_element": {"Fe 3d": 0.82, "Cu 3d": 0.12}}, "structure": {"cell": {"a": 2.522, "c": 7.311}, "sites": [["Fe", "1a", 0, 0, 0], ["Cu", "1b", 0, 0, 0.5], ["Cu", "2h", 0.5, 0.5, 0.2542]], "relaxed_in": "r²SCAN", "starting_structure": "a calculated one from the Alexandria database"}, "ground_state": {"method": "r²SCAN", "program": "our DFT code", "energy_above_hull_meV_per_atom": 76, "magnetic_order": "antiferromagnetic", "kind_of_order_is_decided_in_this_method": false}, "notes_on_the_results": {"notes": ["Within 1.5 eV of the Fermi level the density of states, per eV and atom and averaged over about 0.1 eV, is highest (0.75) at −1.00 eV. Within 1.5 eV of the Fermi level it is lowest (0.37) at +0.95 eV.", "The remaining notes are on the crystal's structure and ground state.", "The magnetic order is undecided, since the lowest states are too close to rank with confidence."]}, "run_times": {"this_property": ["Our DFT code, r²SCAN single point with density of states (8 atoms, 588 k-points, 3,380-point k-mesh for the density of states, spin-polarised): 16 s on 16 vCPUs (AMD EPYC)."]}}